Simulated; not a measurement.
{"formula": "BaSrMgAs2", "space_group": "Cmc2_1", "property": "Bader charges", "method": {"name": "r²SCAN+rVV10, with Bader's analysis of the density", "program": "our DFT code", "known_error": "In our tests on over 100 crystals, our DFT code's and VASP's mean charges of an element differed by 0.01 e in the median, and by about 0.3 e at most, in perchlorates, where our DFT code's match a calculation with all the electrons."}, "notes": ["A Bader charge is not an oxidation state: in a salt it's usually smaller, and in an alloy it also counts how the atoms share the space.", "Our own script averages the atoms' charges, and gives any maximum of the density on a bond between two like atoms of a non-metal or metalloid to those atoms.", "The remaining notes are on the crystal's structure and ground state.", "The gap in r²SCAN+rVV10 is typically 20 to 30% too narrow, by our tests."], "structure": {"cell": {"a": 4.53, "b": 17.522, "c": 7.593}, "sites": [["Ba", "4a", 0, 0.2026, 0], ["Sr", "4a", 0, 0.0322, 0.3169], ["Mg", "4a", 0, 0.4079, 0.1643], ["As", "4a", 0, 0.1644, 0.5801], ["As", "4a", 0, 0.4435, 0.522]], "relaxed_in": "r²SCAN+rVV10", "starting_structure": "a calculated one, made by putting other elements into a structure from the Materials Project or the Crystallography Open Database and relaxing it with the learned potential PET-OMat"}, "values": {"mean_charges_e": {"Ba": 1.33, "Sr": 1.37, "Mg": 1.54, "As": -2.12}, "mean_basin_volumes_Å3": {"Ba": 30.7, "Sr": 20.0, "Mg": 7.5, "As": 46.3}}, "ground_state": {"method": "r²SCAN+rVV10", "program": "our DFT code", "energy_above_hull_meV_per_atom": 0, "magnetic_order": "none"}, "run_times": {"this_property": ["Our DFT code, r²SCAN+rVV10 single point with Bader charges (10 atoms, 160 k-points): 37 s on 4 vCPUs (AMD EPYC)."]}}